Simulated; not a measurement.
{"formula": "Ba3Pd4Cu4", "space_group": "I-43m", "property": "relaxed structure and formation energy", "method": {"name": "r²SCAN", "program": "dft", "known_error": "On alloys and other crystals with few anions or none in our tests, it missed measured formation enthalpies by 0.05 eV per atom and volumes by 1.5% on average. Its competing phases and elements may have used any of our builds. Put on one zero, their energies agreed within 0.13 meV per atom in nine of ten, but about one magnetic run in fifty ended in another state."}, "notes": ["A learned potential took the relaxation's first steps, and DFT finished it. No distortion of lower symmetry was looked for, except any that an order of spins or orbitals brings, so the crystal may be unstable against one.", "The hull is built from a list of measured and predicted phases of these elements, in the same method. Most of those were relaxed by a learned potential and then loosely by DFT, which in a few left the potential's cell as it was.", "In our tests the cohesive energies of 22 transition metals missed by 0.4 eV per atom on average, and a compound carries its elements' errors in proportion.", "The states at the Fermi level are averaged over about 0.1 eV.", "The formation energy is relative to bcc Ba, fcc Pd (ferromagnetic in r²SCAN, unlike the real metal; the moments lower that metal by about 10 meV per Pd atom) and fcc Cu.", "Our list of phases has no other structure of this formula, so none was compared."], "values": {"formation_energy_eV_per_atom": -0.297, "energy_above_hull_meV_per_atom": 95, "cohesive_energy_eV_per_atom": 3.76, "band_gap_eV": 0.0, "states_at_fermi_level_per_eV_per_atom": 0.13, "unenhanced_sommerfeld_coefficient_mJ_per_K2_per_mol_of_atoms": 0.3, "density_g_per_cm3": 7.42, "volume_Å3_per_atom": 22.21, "magnetic_order": "none", "dimensions_of_bonding": 3, "is_polar": false, "nearest_neighbours_Å": {"Pd–Cu": 2.49, "Ba–Cu": 3.23}, "neighbours": {"Ba": "8 Cu (4 at 3.23 and 4 at 3.76 Å), 4 Pd at 3.26 Å and 4 Ba at 3.94 Å", "Pd": "4 Cu (1 at 2.49 and 3 at 2.60 Å), 3 Pd at 2.82 Å and 3 Ba at 3.26 Å", "Cu": "4 Pd (1 at 2.49 and 3 at 2.60 Å) and 6 Ba (3 at 3.23 and 3 at 3.76 Å)"}, "lowest_mixture_of_other_formulas": [{"formula": "Ba2Pd3", "space_group": "Cmce", "share_of_atoms": 0.455, "formation_energy_eV_per_atom": -0.626, "structure_is_from": "OQMD"}, {"formula": "Cu", "share_of_atoms": 0.364}, {"formula": "BaPd", "space_group": "P6_3/mmc", "share_of_atoms": 0.182, "formation_energy_eV_per_atom": -0.589, "structure_is_from": "the Materials Project"}], "energy_above_that_mixture_meV_per_atom": 95}, "structure": {"cell": {"a": 7.876}, "sites": [["Ba", "6b", 0, 0.5, 0.5], ["Pd", "8c", 0.1265, 0.1265, 0.1265], ["Cu", "8c", 0.309, 0.309, 0.309]], "relaxed_in": "r²SCAN", "before_relaxation": {"source": "a calculated one from the Alexandria database", "space_group": "I-43m", "cell": {"a": 7.981}, "sites": [["Ba", "6b", 0, 0.5, 0.5], ["Pd", "8c", 0.1259, 0.1259, 0.1259], ["Cu", "8c", 0.3083, 0.3083, 0.3083]]}}, "notes_on_the_results": {"notes": ["No lower state came from starting with parallel spins.", "It has no gap, as the valence and conduction bands overlap, by at least 0.68 eV."]}, "run_times": {"relaxation_and_ground_state": ["The learned potential PET-MAD, first guess at the structure, which DFT may not use (11 atoms): 15 s on 4 vCPUs (AMD EPYC).", "r²SCAN single point, 5 runs (11 atoms): from 7 s (5×5×5 k-mesh, light settings) to 17 s (8×8×8 k-mesh) on 4 vCPUs, summing to 60 s.", "r²SCAN relaxation (11 atoms, 6×6×6 k-mesh, 5 steps): 29 s on 4 vCPUs (Intel Xeon).", "r²SCAN single point with band energies, 3 runs (11 atoms, 6×6×6 k-mesh): from 20 s (bands at 50 k-points) to 36 s (bands at 12 k-points) on 4 vCPUs, summing to 88 s.", "r²SCAN single point with band energies (11 atoms, 6×6×6 k-mesh, bands at 132 k-points): 13 s on 16 vCPUs (AMD EPYC).", "Together these used 16 vCPU-minutes."]}}